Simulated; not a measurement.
{"formula": "CaAg2SiTe4", "space_group": "I-42m", "property": "band gap", "method": {"name": "HSE06, without phonons or spin–orbit coupling, but for the values that name the coupling", "program": "dft", "known_error": "In our tests on 80 compounds of Cu or Ag, HSE06 missed the measured gap by 0.35 eV on average, and was usually too narrow."}, "notes": ["The change that spin–orbit coupling makes to the gap is from HSE06 made self-consistent with it.", "Coordinates of k are in the reciprocal axes of the conventional cell."], "structure": {"cell": {"a": 6.788, "c": 11.22}, "sites": [["Ag", "4d", 0, 0.5, 0.25], ["Ca", "2a", 0, 0, 0], ["Si", "2b", 0, 0, 0.5], ["Te", "8i", 0.2137, 0.2137, 0.3707]], "relaxed_in": "r²SCAN+rVV10", "starting_structure": "a calculated one from the Alexandria database"}, "values": {"band_gap_eV": 1.94, "gap_type": "indirect", "valence_top_at": "zone-boundary point k = (0.5, 0.5, 0)", "conduction_bottom_at": "Γ", "least_direct_gap_eV": 2.04, "least_direct_gap_at": "Γ", "band_gap_with_spin_orbit_eV": 1.85, "gap_type_with_spin_orbit": "direct, or nearly so", "least_direct_gap_with_spin_orbit_eV": 1.85}, "ground_state": {"method": "r²SCAN+rVV10", "program": "dft", "energy_above_hull_meV_per_atom": 83, "band_gap_eV": 1.46, "band_gap_with_spin_orbit_eV": 1.44, "magnetic_order": "none"}, "run_times": {"this_property": ["HSE06 single point with band energies (8 atoms, 75 k-points, bands at 7 k-points): 49 s on 16 vCPUs (AMD EPYC).", "HSE06 single point (8 atoms, 16 k-points): 10 s on 16 vCPUs (AMD EPYC).", "HSE06+SOC single point (8 atoms, 16 k-points): 52 s on 16 vCPUs (AMD EPYC).", "Together these used 30 vCPU-minutes."]}}